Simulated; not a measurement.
{"formula": "La2SiO5", "space_group": "P2_1/c", "property": "band gap under pressure", "method": {"name": "r²SCAN, from cells of slightly less and more volume with the shape and atoms relaxed, at 0 K", "program": "dft", "known_error": "In our tests of r²SCAN on nine mostly stiff crystals without moments, the gap's dE/d ln V was on average 1.0 eV from the measured one and its dE/dP 7 meV per GPa, though a soft crystal's error per GPa can be many times that."}, "notes": ["The remaining notes are on the crystal's structure and ground state.", "The gap in r²SCAN is typically 20 to 30% too narrow, by our tests."], "caution": "Some of these results are doubtful; see the notes after them.", "structure": {"cell": {"a": 9.306, "b": 7.591, "c": 7.023, "beta": 108.85}, "sites": [["La", "4e", 0.0106, 0.125, 0.233], ["La", "4e", 0.3895, 0.1566, 0.0946], ["Si", "4e", 0.299, 0.5756, 0.0421], ["O", "4e", 0.112, 0.1269, 0.9531], ["O", "4e", 0.1207, 0.6314, 0.9945], ["O", "4e", 0.2916, 0.0724, 0.3674], ["O", "4e", 0.3656, 0.0371, 0.7514], ["O", "4e", 0.4087, 0.7414, 0.053]], "relaxed_in": "r²SCAN", "starting_structure": "a calculated one from the Materials Project"}, "values": {"gap_slope_with_pressure_meV_per_GPa": null, "gap_slope_with_log_volume_eV": null, "least_direct_gap_slope_with_log_volume_eV": -2.0, "hydrostatic_bulk_modulus_GPa": 88.0}, "ground_state": {"method": "r²SCAN", "program": "dft", "energy_above_hull_meV_per_atom": 0, "band_gap_eV": 5.11, "magnetic_order": "none"}, "notes_on_the_results": {"notes": ["With 2% less and more volume (steps of 0.02 in ln V), and the shape and atoms relaxed, the pressure changes by +1.82 and −1.70 GPa, which is a bulk modulus of 88.0 GPa. Each 1% of volume changes a by 0.14%, b by 0.97% and c by −0.02%, and the angles too.", "The r²SCAN gap changes by +35 meV when squeezed and by −49 meV when stretched. Those make no single slope. The squeezed side alone gives a dE/d ln V of −1.75 eV and the stretched side −2.44, and neither counts as a result.", "The least direct gap changes by +42 meV when squeezed and by −38 meV when stretched, so its dE/d ln V is −2.00 eV and its dE/dP is 22.7 meV per GPa.", "The remaining notes are on the crystal's structure and ground state.", "Learned potentials relaxed some other structures of this formula and put them higher, and DFT didn't calculate them, so one may still be lower."]}, "run_times": {"this_property": ["r²SCAN relaxation in a fixed cell, 7 runs (32 atoms, 90 k-points): from 38 s (4 steps) to 2.3 min (7 steps) on 16 vCPUs, summing to 9.2 min.", "r²SCAN single point with band energies, 3 runs (32 atoms, 24 k-points, bands at 37 k-points): 10 to 23 s each on 16 vCPUs (AMD EPYC), summing to 48 s.", "Together these used 2.7 vCPU-hours."]}}